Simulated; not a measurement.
{"material": "amorphous SiO₂/largely crystalline HfO₂ with an oxide layer of 50% Dy and 50% Zr, at 3.6×10¹⁴ cations/cm²", "family": "thinner and thicker dipole layers between amorphous silica and largely crystalline hafnia", "design": {"dopant": "Dy", "codopant": "Zr", "share": 50, "cations": 4}, "added_cations_1e14_per_cm2": {"Dy": 1.81, "Zr": 1.81}, "method": "Learned potentials made this structure. NEP89 quenched the two films, and PET-MAD relaxed them, and then, with every mass set to 25 u, melted the middle of the stack at 5000 K, held it at 3200 K for 4.5 ps, cooled it to 1400 K in 9 ps and then to 100 K, and relaxed it. r²SCAN in our DFT code at 500 eV (PAW, Γ point, dipole correction) then relaxed it for up to 12 steps, towards 0.12 eV/Å. Atoms tagged 0 stayed where the potentials put them, and those tagged 2 moved as one body. The undoped stacks' and crystalline oxides' values were calculated beforehand in our DFT code, with the same PAW files. A threshold shift is the vacuum step of a blank, which is the same stack with a layer of HfO₂, less this stack's. The learned potential is poor for open 4f shells, so it melted Y in place of Dy, and only the DFT relaxation tells the two apart. There Dy is trivalent, with its 4f electrons held in the core, so their levels are left out of the gap. The blank's layer has as many cations as this one. What HSE06 adds to the blank is taken from a blank with eight. No cell was tested for whether bonds still join the silica to the hafnia.", "check_against_measurements": "At this dose the method failed its check. With La, Al and Y, mean shifts from the blank were 0.165 V off, where predicting no shift gives 0.166, though the three came out in the measured order. From the stack with no layer, which wasn't the check's zero, they were 0.05 V off. The measured values were interpolated or scaled from other doses, and the other elements and quantities are unchecked at this one. Measured with Dy alone, in other stacks: about −0.25 V from a 1 nm cap, of which an unknown share reached the interface (Van Elshocht et al., Journal of Vacuum Science and Technology B 27, 209, 2009). No measured shift was compared for Zr.", "limits": "There is no silicon channel, gate metal or fixed charge, and the layer was put at the interface by hand. The potentials have no explicit long-range electrostatics. PET-MAD's energies favour large dipoles more than r²SCAN's do, so it probably exaggerates differences between layers. The slab's free faces can set its gap. The melt's height is fixed by an assumed volume for each oxide, which the added thickness mostly repeats.", "note": "This is one small glass. Its step scatters from glass to glass by 0.6 to 1.2 V, depending on the layer, so only the mean of many is a prediction. A state's shares are as our DFT code divides it among the atoms, and another division would give other shares.", "caution": "Some of these results are doubtful; see the notes after them.", "zero_of_the_shifts": "The blank only adds HfO₂ to HfO₂, which should shift nothing, yet its vacuum step lies 0.21 ± 0.05 V from that of the stack with no layer, for an unknown cause. So the zero of these shifts is unsure by about that much, and those from the blank were mostly more negative than the measured ones. This layer's mean shift is negative from the blank and positive from the stack with no layer, so the calculation doesn't show which way it moves a threshold.", "threshold_shift_of_all_cells_V": {"mean": -0.064, "standard_error": 0.065, "cells": 128, "mean_from_the_stack_with_no_layer": 0.15}, "r2SCAN": {"vacuum_step_hafnia_less_silica_eV": -1.977, "slab_gap_eV": 4.002, "highest_filled_state_shares": {"O": 0.95, "Si": 0.03, "Hf": 0.0, "Zr": 0.0, "Dy": 0.02}, "lowest_empty_state_shares": {"O": 0.4, "Si": 0.0, "Hf": 0.6, "Zr": 0.0, "Dy": 0.0}, "threshold_shift_V": 1.018, "largest_force_left_eV_per_angstrom": 0.109, "dopants": {"Dy": {"effective_coordination_number": 5.56, "oxygen_bond_angstrom": 2.311, "share_of_its_oxygens_on_Si": 0.5, "share_of_its_oxygens_on_Hf": 0.67}, "Zr": {"effective_coordination_number": 4.72, "oxygen_bond_angstrom": 2.026, "share_of_its_oxygens_on_Si": 0.5, "share_of_its_oxygens_on_Hf": 0.5}}, "Si_O_Si_bridges": 40, "oxygens_on_one_Si": 16, "O_O_bonds": 0}, "structure_from_the_learned_potentials": {"cell_angstrom": [10.5, 10.5, 28.0], "elements": "O O O Si O O Si Si O O O O O O Si O O Si Si O O O Si O O Si Si Si Si O O O Si Si O O O O O O O O O Si O Si O O O O O O Si Si Si O Si O Si O Si O O Si O Si Si O O O O O O O Hf O O O Hf O O O Hf O O O O Hf Hf Hf O Hf Hf Hf O Hf Hf O Hf O Hf Hf O O O Hf Hf O O O O O Hf O O O Hf O O O Hf Hf O Hf O Hf Hf O O O O O O O O O Hf O O O O O O O Zr O Zr O Dy Dy O O O O O", "tags": "00101011101100111000011000001111010101111000110011001100011111110000110021212221121112122211212111211121221221111212221222212111111222112222121211111111111", "positions_angstrom": [[1.993, 1.491, 9.038], [4.124, 2.274, 7.641], [8.328, 9.738, 14.087], [9.264, 4.665, 6.117], [8.984, 9.413, 10.641], [5.684, 2.677, 5.61], [5.462, 0.021, 9.597], [4.193, 2.547, 11.003], [7.053, 0.544, 10.033], [8.797, 4.752, 7.671], [5.387, 8.327, 13.166], [0.878, 5.844, 9.99], [2.145, 7.383, 8.101], [10.11, 0.345, 8.793], [6.423, 4.619, 11.099], [7.631, 6.907, 13.042], [3.347, 3.488, 9.981], [0.971, 0.713, 8.03], [4.201, 2.12, 6.035], [4.209, 0.537, 5.673], [8.827, 8.846, 6.126], [3.43, 2.171, 12.378], [8.554, 10.448, 9.452], [0.707, 1.694, 6.748], [6.186, 9.282, 6.106], [2.077, 8.446, 6.868], [9.853, 7.606, 6.436], [4.667, 9.713, 6.494], [4.329, 1.612, 13.647], [3.131, 9.536, 12.578], [7.801, 4.281, 11.881], [6.743, 4.676, 9.479], [0.854, 7.152, 9.066], [9.126, 3.484, 11.371], [7.365, 2.613, 7.74], [5.511, 3.344, 11.401], [4.688, 10.034, 8.082], [5.31, 0.472, 12.946], [10.124, 7.205, 11.972], [0.849, 8.422, 10.128], [0.231, 9.758, 12.567], [10.065, 7.369, 8.062], [2.804, 2.816, 5.462], [7.881, 3.848, 8.658], [4.565, 1.272, 10.089], [7.864, 3.142, 15.537], [1.689, 9.894, 7.473], [1.978, 3.761, 7.739], [10.312, 4.482, 11.873], [5.673, 5.936, 11.686], [3.549, 8.567, 6.193], [7.71, 10.076, 8.13], [4.694, 9.576, 12.294], [0.558, 5.879, 11.593], [2.926, 2.761, 8.608], [8.186, 3.61, 5.444], [1.425, 3.113, 6.354], [5.151, 9.368, 10.724], [7.747, 9.456, 15.528], [8.968, 9.707, 16.699], [6.062, 6.818, 13.012], [9.417, 2.024, 11.943], [9.432, 4.545, 18.886], [10.323, 8.747, 11.354], [9.304, 6.249, 5.7], [7.235, 2.443, 6.118], [7.643, 9.903, 6.519], [7.726, 0.898, 5.827], [8.941, 3.292, 9.762], [1.82, 5.989, 12.592], [0.268, 4.088, 5.783], [0.856, 7.983, 5.885], [8.292, 4.697, 22.504], [9.455, 8.313, 18.901], [1.748, 2.944, 22.128], [8.214, 2.065, 14.455], [8.289, 1.198, 22.5], [0.276, 9.945, 20.743], [9.662, 8.194, 21.029], [4.196, 9.738, 16.874], [0.393, 7.795, 15.155], [0.274, 2.946, 20.741], [4.976, 7.976, 15.708], [1.171, 2.933, 16.969], [0.279, 0.911, 14.972], [2.999, 9.952, 20.545], [4.084, 8.234, 19.016], [1.748, 9.945, 22.13], [1.748, 6.444, 22.124], [6.999, 6.445, 22.132], [1.721, 1.155, 18.54], [2.784, 3.02, 18.359], [4.414, 8.197, 21.026], [2.838, 9.816, 18.369], [3.042, 8.197, 22.496], [7.89, 9.951, 18.519], [7.918, 6.545, 18.505], [6.896, 8.236, 18.408], [6.995, 2.944, 22.129], [6.551, 10.351, 16.114], [7.811, 3.07, 18.469], [0.071, 4.626, 17.126], [0.599, 1.196, 22.556], [4.689, 6.479, 16.92], [3.042, 4.694, 22.494], [9.662, 1.195, 21.029], [0.24, 1.186, 17.105], [5.851, 8.199, 22.556], [5.524, 2.944, 20.738], [1.256, 9.922, 16.867], [9.392, 1.134, 18.72], [6.597, 2.792, 16.546], [5.2, 1.138, 17.026], [3.001, 6.447, 20.54], [3.109, 7.903, 14.988], [5.527, 6.447, 20.742], [4.41, 1.194, 21.029], [0.601, 4.698, 22.554], [3.152, 4.902, 15.239], [8.25, 9.946, 20.545], [6.997, 9.945, 22.128], [9.66, 4.696, 21.029], [8.292, 8.195, 22.502], [5.016, 4.395, 15.535], [0.601, 8.192, 22.555], [3.303, 6.42, 18.451], [0.098, 8.235, 17.112], [6.921, 4.83, 18.365], [7.196, 7.922, 15.627], [4.161, 1.116, 18.793], [9.343, 6.478, 17.021], [8.249, 6.445, 20.546], [0.277, 6.445, 20.734], [5.85, 4.695, 22.553], [6.772, 1.171, 18.476], [1.759, 5.052, 18.087], [4.413, 4.695, 21.024], [5.848, 1.195, 22.555], [2.995, 2.941, 20.541], [3.041, 1.197, 22.504], [4.09, 4.616, 18.985], [8.246, 2.949, 20.544], [1.777, 7.819, 18.078], [5.528, 9.946, 20.736], [9.463, 0.783, 13.495], [7.556, 4.669, 15.159], [1.917, 6.234, 14.54], [5.124, 2.911, 14.265], [1.959, 9.826, 14.327], [8.854, 6.467, 14.628], [3.506, 0.903, 14.839], [0.251, 5.175, 15.193], [9.067, 3.053, 16.745], [4.116, 2.913, 16.881], [5.389, 6.2, 14.405]]}, "structure_after_r2SCAN": {"cell_angstrom": [10.5, 10.5, 28.0], "elements": "O O O Si O O Si Si O O O O O O Si O O Si Si O O O Si O O Si Si Si Si O O O Si Si O O O O O O O O O Si O Si O O O O O O Si Si Si O Si O Si O Si O O Si O Si Si O O O O O O O Hf O O O Hf O O O Hf O O O O Hf Hf Hf O Hf Hf Hf O Hf Hf O Hf O Hf Hf O O O Hf Hf O O O O O Hf O O O Hf O O O Hf Hf O Hf O Hf Hf O O O O O O O O O Hf O O O O O O O Zr O Zr O Dy Dy O O O O O", "tags": "00101011101100111000011000001111010101111000110011001100011111110000110021212221121112122211212111211121221221111212221222212111111222112222121211111111111", "positions_angstrom": [[1.993, 1.491, 9.038], [4.124, 2.274, 7.641], [8.284, 9.547, 13.855], [9.264, 4.665, 6.117], [9.008, 9.414, 10.657], [5.684, 2.677, 5.61], [5.485, -0.032, 9.574], [4.17, 2.431, 10.984], [7.064, 0.534, 10.037], [8.797, 4.752, 7.671], [5.406, 8.178, 13.107], [0.838, 5.789, 9.909], [2.145, 7.383, 8.101], [10.11, 0.345, 8.793], [6.403, 4.464, 11.086], [7.607, 6.718, 12.822], [3.35, 3.436, 10.006], [0.971, 0.713, 8.03], [4.201, 2.12, 6.035], [4.209, 0.537, 5.673], [8.827, 8.846, 6.126], [3.425, 2.016, 12.366], [8.564, 10.446, 9.45], [0.707, 1.694, 6.748], [6.186, 9.282, 6.106], [2.077, 8.446, 6.868], [9.853, 7.606, 6.436], [4.667, 9.713, 6.494], [4.425, 1.482, 13.561], [3.209, 9.458, 12.532], [7.776, 4.087, 11.877], [6.734, 4.627, 9.486], [0.854, 7.152, 9.066], [9.132, 3.369, 11.326], [7.365, 2.613, 7.74], [5.528, 3.164, 11.361], [4.688, 10.034, 8.082], [5.399, 0.354, 12.852], [10.085, 7.094, 11.883], [0.871, 8.39, 10.127], [0.324, 9.573, 12.546], [10.065, 7.369, 8.062], [2.804, 2.816, 5.462], [7.881, 3.848, 8.658], [4.522, 1.157, 10.078], [7.789, 2.842, 15.308], [1.689, 9.894, 7.473], [1.978, 3.761, 7.739], [10.264, 4.419, 11.851], [5.585, 5.765, 11.609], [3.549, 8.567, 6.193], [7.71, 10.076, 8.13], [4.768, 9.456, 12.227], [0.534, 5.784, 11.502], [2.926, 2.761, 8.608], [8.186, 3.61, 5.444], [1.425, 3.113, 6.354], [5.23, 9.264, 10.666], [7.713, 9.14, 15.267], [8.886, 9.449, 16.466], [6.039, 6.651, 12.9], [9.526, 1.896, 11.805], [9.306, 4.211, 18.637], [10.315, 8.646, 11.323], [9.304, 6.249, 5.7], [7.235, 2.443, 6.118], [7.643, 9.903, 6.519], [7.726, 0.898, 5.827], [8.958, 3.261, 9.721], [1.833, 5.879, 12.448], [0.268, 4.088, 5.783], [0.856, 7.983, 5.885], [8.158, 4.332, 22.244], [9.335, 7.956, 18.649], [1.614, 2.58, 21.868], [8.161, 1.834, 14.175], [8.156, 0.833, 22.239], [0.142, 9.581, 20.482], [9.529, 7.83, 20.769], [4.046, 9.408, 16.648], [0.348, 7.486, 14.945], [0.14, 2.582, 20.48], [5.0, 7.755, 15.573], [1.098, 2.586, 16.747], [0.266, 0.667, 14.804], [2.865, 9.588, 20.284], [3.955, 7.884, 18.766], [1.615, 9.581, 21.87], [1.615, 6.079, 21.863], [6.865, 6.08, 21.871], [1.574, 0.813, 18.352], [2.688, 2.686, 18.114], [4.281, 7.832, 20.766], [2.712, 9.479, 18.138], [2.909, 7.833, 22.236], [7.741, 9.592, 18.266], [7.827, 6.152, 18.225], [6.791, 7.851, 18.121], [6.861, 2.58, 21.868], [6.382, 9.855, 15.865], [7.704, 2.657, 18.207], [-0.011, 4.281, 16.883], [0.466, 0.832, 22.296], [4.714, 6.194, 16.75], [2.909, 4.33, 22.234], [9.528, 0.831, 20.768], [0.129, 0.861, 16.917], [5.718, 7.834, 22.296], [5.391, 2.58, 20.478], [1.159, 9.597, 16.657], [9.242, 0.808, 18.506], [6.561, 2.389, 16.305], [5.024, 0.809, 16.691], [2.867, 6.082, 20.28], [3.11, 7.643, 14.852], [5.393, 6.082, 20.482], [4.276, 0.83, 20.768], [0.468, 4.333, 22.294], [3.155, 4.69, 15.156], [8.116, 9.581, 20.285], [6.864, 9.581, 21.868], [9.527, 4.331, 20.769], [8.159, 7.831, 22.242], [5.028, 4.233, 15.49], [0.468, 7.828, 22.294], [3.207, 6.074, 18.187], [-0.012, 7.905, 16.88], [6.817, 4.446, 18.018], [7.29, 7.573, 15.38], [4.018, 0.771, 18.498], [9.289, 6.126, 16.779], [8.115, 6.081, 20.286], [0.143, 6.08, 20.474], [5.716, 4.331, 22.293], [6.645, 0.79, 18.214], [1.659, 4.698, 17.87], [4.28, 4.33, 20.764], [5.715, 0.83, 22.294], [2.862, 2.576, 20.281], [2.907, 0.832, 22.244], [3.989, 4.283, 18.737], [8.113, 2.584, 20.284], [1.669, 7.448, 17.798], [5.395, 9.582, 20.475], [9.479, 0.578, 13.306], [7.525, 4.402, 15.03], [1.912, 5.986, 14.405], [5.175, 2.805, 14.137], [1.981, 9.58, 14.249], [8.851, 6.134, 14.371], [3.721, 0.719, 14.822], [0.253, 4.863, 14.988], [9.003, 2.694, 16.506], [4.085, 2.656, 16.702], [5.391, 6.003, 14.278]]}, "notes_on_the_results": {"known_limit": "Where our DFT code holds a lanthanide's 4f shell in the core, it uses pslibrary's PAW files with an added f projector. That projector was set by agreement with VASP, so a repeat in VASP isn't wholly independent. "}, "run_times": ["melt and quench of 2 cells with the learned potential PET-MAD, 64 runs (155 atoms): 1,913 to 5,503 s each on 4 vCPUs (AMD EPYC, Intel Xeon).", "r²SCAN relaxation in our DFT code, 128 runs (155 atoms): 96 to 713 s each on 16 vCPUs (AMD EPYC, Intel Xeon).", "HSE06 single point in our DFT code, 4 runs (155 atoms): 552 to 812 s each on 16 vCPUs (AMD EPYC)."]}